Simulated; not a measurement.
{"title": "SiH₃* + H* → SiH₂* + H₂(g), at neighbouring atoms of two dimers in one row (Si–SiH₃ and Si–H) on otherwise H-covered Si(001)-2×1", "sort": "elimination from an adsorbed fragment", "process": "epitaxy on Si from the vapour, or its doping, pretreatment or contamination", "equation": "SiH₃* + H* → SiH₂* + H₂(g)", "surface": "H-covered Si(001)-2×1: rows of dimers, eight to a cell. Each dangling bond bears H, except at the reacting site. The site is neighbouring atoms of two dimers in one row (Si and Si), of which the first bears SiH₃ and the second H. In the equation, * marks a group on the surface.", "series": [{"series": "elimination from an adsorbed fragment, as the site changes (reaction: SiH₃* + H* → SiH₂* + H₂(g); crystal: Si; face: (001)-2×1; cover of the other sites: H)", "what_changes": "the site", "here": "at neighbouring atoms of two dimers in one row (Si–SiH₃ and Si–H)"}, {"series": "elimination from an adsorbed fragment, as the reaction changes (crystal: Si; face: (001)-2×1; cover of the other sites: H; site: neighbouring atoms of two dimers in one row)", "what_changes": "the reaction", "here": "SiH₃* + H* → SiH₂* + H₂(g), at neighbouring atoms of two dimers in one row (Si–SiH₃ and Si–H)"}, {"series": "elimination from an adsorbed fragment, as the crystal changes (reaction: SiH₃* + H* → SiH₂* + H₂(g); face: (001)-2×1; cover of the other sites: H; site: neighbouring atoms of two dimers in one row)", "what_changes": "the crystal", "here": "Si, at neighbouring atoms of two dimers in one row (Si–SiH₃ and Si–H)"}, {"series": "elimination from an adsorbed fragment, as the site's atoms change (reaction: SiH₃* + H* → SiH₂* + H₂(g); crystal: Si; face: (001)-2×1; cover of the other sites: H; site: neighbouring atoms of two dimers in one row)", "what_changes": "the site's atoms", "here": "at neighbouring atoms of two dimers in one row (Si–SiH₃ and Si–H)"}], "method": {"slab": "The slab has 7 atomic layers, and was built at the bulk's r²SCAN+rVV10 lattice constants. Its lowest two layers are held, as is the underside's ending of H. The top's reconstruction and cover were chosen, and weren't tested against others. For this record DFT relaxed all but the 64 held atoms of the slab's 163 (Si₁₁₃H₅₀), in a periodic cell of 15.37 by 15.37 Å at 90° (2.36 nm²) that is 25 Å high.", "dft": "Plane-wave PAW DFT in our DFT code, with a cutoff of 510 eV (around which the plane waves fade out), the single k-point (0.25, 0.25), Gaussian smearing of 0.02 eV and a dipole correction. Each gas is one molecule in a box, at the same cutoff. Structures were converged on r²SCAN+rVV10's own forces, to 0.03 eV/Å unless a doubt says otherwise, by our optimiser, in which a learned potential only chooses the next point. Each energy is then a single point with a search for lower electronic states, magnetic ones included. The values in HSE06-D3(BJ), rev-vdW-DF2, RPBE and ωB97M-V are such single points on r²SCAN+rVV10's structures, and not those methods' own minima or saddles. RPBE has no dispersion term, so can put a state that dispersion binds, as it does a large adsorbed molecule, far too high.", "search": "Paths were searched with the potential PET-MAD (PET-MAD-S 1.6, learned from r²SCAN without spin), with D3(BJ) added. From 6 choices of reacting atoms it relaxed 99 poses with the bonds half made, tried to climb from 6 of them to saddles, and drove the bonds from 10 other starts, and found 14 paths, repeats included. The choices were of these sorts: the group's H leaves with the other site's H; the group's H leaves with the other site's H, and its Si atom bonds to that site. 5 of the lowest paths were then tried in DFT. The record gives one that runs downhill from the gas if there is one, and otherwise the lowest, preferring those without side reactions. Each saddle has a negative curvature in DFT, and was followed down on both sides. A lower path, or another reaction altogether, may exist.", "clusters": "A value “on a cluster” is the slab's in ωB97M-V, plus the named method's less ωB97M-V's on H14Si6, which is cut from each structure around the reacting atoms, with H on its 9 cut bonds. A gas is its own cluster. Those runs are our DFT code's, all-electron and scalar-relativistic, with the functionals in x2c-TZVPPall with added diffuse functions, and with no counterpoise correction. CCSD(T) is on restricted Hartree–Fock orbitals, with a frozen core and frozen natural orbitals, in x2c-TZVPPall, and MP2 adds the step to x2c-QZVPPall with diffuse functions, without extrapolating. Whatever the cluster leaves out, such as most of a molecule's binding by dispersion, stays the hybrid's. As a test of the cut, the change from r²SCAN+rVV10 to ωB97M-V in the barrier differs by 0.09 eV between cluster and slab, or 3% of that value.", "zero_point_terms": "They are harmonic, from the vibrations of 11 atoms at and around the reacting bonds, with all the others held. Each is for r²SCAN+rVV10's own states, and needn't suit a method whose value is between others.", "warnings": "The optimiser's points go through the program's interface for dynamics, which can warn of a trajectory's energy whenever the search jumps to an unrelated structure. A real change of electronic state at a given structure shows against its single point, and is then listed as a doubt."}, "known_errors": ["This sort of step hasn't been checked against measurements. Where 17 of our saddles' energies from the gas were set against experiments, mostly for small molecules on silicon and metals, r²SCAN+rVV10 was off by 0.38 eV on average (70% of their mean size), and too low in 16. On the same structures the error was 0.30 eV (55%) in rev-vdW-DF2, 0.28 eV (51%) in RPBE.", "In 94 random steps of this kind, a second search with two to four times the tries found a path more than 0.1 eV lower, or one with no barrier, in 6, where barriers averaged 1.0 eV. Six slower ones hadn't ended, and neither search can find a mechanism that wasn't among its routes.", "On our structures, mostly of non-metals, VASP's single points repeated 133 of r²SCAN+rVV10's barriers to 0.008 eV on average (1% of their mean size), and 159 reaction energies to 0.012 eV (1%). A finer k-mesh moved such values by under 0.01 eV on average (under 1%), and by 0.17 eV at most.", "Energies are electronic ones, extrapolated to no smearing, with no zero-point, thermal or entropy terms and no spin–orbit coupling. They hold for this slab and coverage, and the slab's size wasn't varied for this case."], "reacting_bonds": {"site_and_mechanism": "the group's H leaves with the other site's H, and its Si atom bonds to that site", "bonds_to_form": ["H162–H159", "Si160–Si15"], "bonds_to_break": ["Si160–H162", "Si15–H159"]}, "outcome": "One saddle was found on the path.", "values": [{"quantity": "barrier", "definition": "The energy of the saddle less that of the surface before the step.", "eV": {"r²SCAN+rVV10": 3.13, "CCSD(T) on a cluster": 3.55, "HSE06-D3(BJ)": 3.14, "rev-vdW-DF2": 2.97, "RPBE": 3.03, "ωB97M-V": 3.51}, "agreement": "The slab's 4 methods with dispersion span 0.54 eV, or 17% of r²SCAN+rVV10's value.", "zero_point_term_to_add_eV": {"r²SCAN+rVV10": -0.11}}, {"quantity": "reverse barrier", "definition": "The energy of the saddle less that of the path's end.", "eV": {"r²SCAN+rVV10": 1.92, "CCSD(T) on a cluster": 2.24, "HSE06-D3(BJ)": 1.92, "rev-vdW-DF2": 1.9, "RPBE": 1.92, "ωB97M-V": 2.17}, "agreement": "The slab's 4 methods with dispersion span 0.27 eV, or 14% of r²SCAN+rVV10's value.", "zero_point_term_to_add_eV": {"r²SCAN+rVV10": -0.01}}, {"quantity": "reaction energy", "definition": "The energy of the products apart less that of the surface before the step. It's negative where the step releases energy. The surface after was relaxed from this path's end, and may not be in its lowest form.", "eV": {"r²SCAN+rVV10": 1.25, "CCSD(T) on a cluster": 1.38, "HSE06-D3(BJ)": 1.3, "rev-vdW-DF2": 1.13, "RPBE": 1.06, "ωB97M-V": 1.42}, "agreement": "The slab's 4 methods with dispersion agree on the sign, and span 0.29 eV, or 23% of r²SCAN+rVV10's value. RPBE, without dispersion, has the same sign as r²SCAN+rVV10.", "zero_point_term_to_add_eV": {"r²SCAN+rVV10": -0.15}}, {"quantity": "reaction energy before anything leaves", "definition": "The energy of the path's end less that of the surface before the step.", "eV": {"r²SCAN+rVV10": 1.21, "CCSD(T) on a cluster": 1.31, "HSE06-D3(BJ)": 1.21, "rev-vdW-DF2": 1.07, "RPBE": 1.11, "ωB97M-V": 1.34}, "agreement": "The slab's 4 methods with dispersion agree on the sign, and span 0.27 eV, or 22% of r²SCAN+rVV10's value. RPBE, without dispersion, has the same sign as r²SCAN+rVV10.", "zero_point_term_to_add_eV": {"r²SCAN+rVV10": -0.1}}, {"quantity": "desorption energy of what leaves", "definition": "The energy of the products apart less that of the path's end. It includes the surface's relaxation afterwards, and no barrier to it was searched for.", "eV": {"r²SCAN+rVV10": 0.05, "CCSD(T) on a cluster": 0.08, "HSE06-D3(BJ)": 0.08, "rev-vdW-DF2": 0.06, "RPBE": -0.05, "ωB97M-V": 0.08}, "agreement": "The slab's 4 methods with dispersion agree on the sign, and span 0.03 eV. RPBE, without dispersion, has the opposite sign to r²SCAN+rVV10.", "zero_point_term_to_add_eV": {"r²SCAN+rVV10": -0.04}}], "rate_constants": {"about": "log₁₀ of rates in s⁻¹ over one saddle at one site, by harmonic transition-state theory. Each takes its method's energies, and r²SCAN+rVV10's quantum vibrations of the atoms that the zero-point terms cover, with those under 50 cm⁻¹ raised to that. The spread is that of the methods with dispersion. It isn't the whole error, since tunnelling, other paths, anharmonic motion and the other atoms' entropy are left out. None is given where a barrier is too low for the theory, or from a molecule that the method binds by under 3kT. They haven't been checked against measurements, and aren't rates of growth or etching.", "tables": [{"of": "From the surface before the step over the saddle.", "rates": [{"celsius": 400, "log10_per_second": {"r²SCAN+rVV10": -10.1, "CCSD(T) on a cluster": -13.2, "HSE06-D3(BJ)": -10.2, "rev-vdW-DF2": -9.0, "RPBE": -9.4, "ωB97M-V": -12.9}, "spread_in_decades": 4.2}, {"celsius": 600, "log10_per_second": {"r²SCAN+rVV10": -4.9, "CCSD(T) on a cluster": -7.3, "HSE06-D3(BJ)": -4.9, "rev-vdW-DF2": -4.0, "RPBE": -4.3, "ωB97M-V": -7.0}, "spread_in_decades": 3.3}, {"celsius": 800, "log10_per_second": {"r²SCAN+rVV10": -1.6, "CCSD(T) on a cluster": -3.5, "HSE06-D3(BJ)": -1.6, "rev-vdW-DF2": -0.8, "RPBE": -1.1, "ωB97M-V": -3.3}, "spread_in_decades": 2.7}, {"celsius": 1000, "log10_per_second": {"r²SCAN+rVV10": 0.7, "CCSD(T) on a cluster": -1.0, "HSE06-D3(BJ)": 0.7, "rev-vdW-DF2": 1.3, "RPBE": 1.1, "ωB97M-V": -0.8}, "spread_in_decades": 2.3}]}]}, "notes": ["Where two minima follow each other on the path, the saddle between them wasn't located. They can differ in conformation or in bonding."], "states": {"about": "All of these are r²SCAN+rVV10's, unless a key names another method. An atom's number is its place in the cell, and a bonded neighbour is any atom within about 1.3 times the sum of the covalent radii, which at a saddle can be a mere contact. Energies count from the surface before the step, with any arriving gas far away. An imaginary wavenumber is from DFT's curvature along a direction that the optimiser's model gave, so its size is a lower limit. Stiff vibrations are the harmonic ones above 1300 cm⁻¹, of the atoms around the reacting bonds alone. Bader's charges are left out where their basins were doubtful, and on a slab with covalent bonds between like atoms, where their signs can mislead. Löwdin's are on another scale, and are too positive by the electrons that their orbitals miss, as their mean shows. A slab's gap and edges are those of the whole thin slab at its k-points, surface states and underside included, so they aren't the material's own. Those points omit Γ, so they can overstate even the slab's gap, and serve only to compare states. Where a molecule has no bound empty level, its LUMO is a state of its box. The dipole is the whole cell's, and is positive where its positive end is on top.", "in_order": [{"state": "the surface before the step", "is": "a minimum", "energy_eV": 0.0, "lengths_Å": {"H162–H159": 5.29, "Si160–Si15": 4.5, "Si160–H162": 1.49, "Si15–H159": 1.49}, "stiff_vibrations_per_cm": [2154, 2160, 2199, 2210, 2211], "bonded_neighbours_Å": {"Si15": "H159 1.49, Si31 2.36, Si27 2.36, Si16 2.41", "H159": "Si15 1.49", "Si160": "H163 1.49, H162 1.49, H161 1.49, Si11 2.34", "H162": "Si160 1.49"}, "loewdin_charges_e": {"Si15": 0.15, "H159": -0.04, "Si160": 0.41, "H162": -0.06, "mean of all atoms": 0.04}, "gap_eV": {"r²SCAN+rVV10": 1.98, "HSE06-D3(BJ)": 2.43}, "band_edges_from_the_vacuum_eV": {"r²SCAN+rVV10": {"highest_filled": -5.38, "lowest_empty": -3.4}, "HSE06-D3(BJ)": {"highest_filled": -5.63, "lowest_empty": -3.2}}, "dipole_e_Å": 0.2}, {"state": "the path's start", "is": "a minimum", "energy_eV": 0.0, "lengths_Å": {"H162–H159": 3.0, "Si160–Si15": 4.55, "Si160–H162": 1.49, "Si15–H159": 1.49}}, {"state": "the saddle", "is": "a saddle", "energy_eV": 3.13, "lengths_Å": {"H162–H159": 0.93, "Si160–Si15": 2.93, "Si160–H162": 2.18, "Si15–H159": 1.75}, "angles_deg": {"Si160–H162–H159": 171, "Si15–H159–H162": 73, "H162–Si160–Si15": 36, "H159–Si15–Si160": 79}, "imaginary_wavenumber_per_cm": 1174, "stiff_vibrations_per_cm": [1517, 1924, 2097, 2114, 2160], "bonded_neighbours_Å": {"Si15": "H162 1.73, H159 1.75, Si27 2.38, Si16 2.40, Si31 2.42, Si160 2.93", "H159": "H162 0.93, Si15 1.75", "Si160": "H161 1.50, H163 1.50, Si11 2.34, Si15 2.93", "H162": "H159 0.93, Si15 1.73"}, "loewdin_charges_e": {"Si15": 0.29, "H159": 0.01, "Si160": 0.09, "H162": 0.12, "mean of all atoms": 0.04}, "gap_eV": {"r²SCAN+rVV10": 1.55, "HSE06-D3(BJ)": 1.94}, "dipole_e_Å": 0.19}, {"state": "intermediate 1", "is": "a minimum", "energy_eV": 1.21, "lengths_Å": {"H162–H159": 0.74, "Si160–Si15": 2.41, "Si160–H162": 3.87, "Si15–H159": 3.72}}, {"state": "the path's end", "is": "a minimum", "energy_eV": 1.21, "lengths_Å": {"H162–H159": 0.74, "Si160–Si15": 2.41, "Si160–H162": 3.83, "Si15–H159": 4.03}, "stiff_vibrations_per_cm": [2152, 2154, 2170, 4400], "bonded_neighbours_Å": {"Si15": "Si27 2.35, Si16 2.40, Si160 2.41, Si31 2.41", "H159": "H162 0.74", "Si160": "H161 1.49, H163 1.49, Si15 2.41, Si11 2.41", "H162": "H159 0.74"}, "loewdin_charges_e": {"Si15": -0.01, "H159": 0.03, "Si160": 0.34, "H162": 0.03, "mean of all atoms": 0.04}, "gap_eV": {"r²SCAN+rVV10": 1.94, "HSE06-D3(BJ)": 2.39}, "dipole_e_Å": 0.23}, {"state": "the surface after the step", "is": "a minimum", "lengths_Å": {"Si160–Si15": 2.41}, "stiff_vibrations_per_cm": [2149, 2153, 2168], "bonded_neighbours_Å": {"Si15": "Si27 2.35, Si16 2.41, Si160 2.41, Si31 2.41", "Si160": "H161 1.49, H163 1.49, Si11 2.41, Si15 2.41"}, "loewdin_charges_e": {"Si15": -0.01, "Si160": 0.34, "mean of all atoms": 0.04}, "gap_eV": {"r²SCAN+rVV10": 1.94, "HSE06-D3(BJ)": 2.39}, "band_edges_from_the_vacuum_eV": {"r²SCAN+rVV10": {"highest_filled": -5.33, "lowest_empty": -3.39}, "HSE06-D3(BJ)": {"highest_filled": -5.58, "lowest_empty": -3.19}}, "dipole_e_Å": 0.23}, {"state": "the leaving gas", "is": "a molecule of H₂", "lengths_Å": {"H162–H159": 0.74}, "stiff_vibrations_per_cm": [4432], "bonded_neighbours_Å": {"H159": "H162 0.74", "H162": "H159 0.74"}, "loewdin_charges_e": {"H159": 0.04, "H162": 0.04, "mean of all atoms": 0.04}, "homo_lumo_gap_eV": {"r²SCAN+rVV10": 10.91, "HSE06-D3(BJ)": 11.49}}]}, "structures": {"about": "Positions in Å of the reacting groups and the atoms that hold them, with the vacuum along +z. The slab is periodic in its plane, so two bonded atoms may be printed a cell apart. The minima and saddles are r²SCAN+rVV10's.", "the path's start": "Si11 8.40 7.68 15.00; Si15 8.40 11.53 14.99; Si16 10.81 11.53 14.99; Si27 7.80 9.61 13.77; Si31 7.80 13.45 13.77; H159 7.87 11.54 16.38; Si160 7.54 7.63 17.17; H161 8.22 6.56 17.96; H162 7.75 8.93 17.85; H163 6.09 7.34 17.12", "the saddle": "Si11 8.43 7.78 15.03; Si15 8.47 11.39 14.96; Si16 10.87 11.49 15.00; Si27 7.80 9.54 13.61; Si31 7.78 13.41 13.82; H159 8.26 12.25 16.48; Si160 7.80 9.19 16.78; H161 8.00 8.70 18.19; H162 8.16 11.34 16.66; H163 6.31 9.33 16.62", "the path's end": "Si11 8.40 7.89 14.98; Si15 8.41 11.32 14.98; Si16 10.81 11.47 14.96; Si27 7.87 9.61 13.46; Si31 7.77 13.38 13.89; H159 5.78 13.71 16.88; Si160 7.64 9.61 16.49; H161 8.03 9.62 17.93; H162 5.86 12.97 16.94; H163 6.15 9.62 16.42"}, "run_times": ["relaxations with the learned potential PET-MAD and D3(BJ) (163 atoms): 45 s on 8 vCPUs (AMD EPYC).", "search for the step's paths with the learned potential PET-MAD and D3(BJ) (163 atoms): 2,627 s on 16 vCPUs (AMD EPYC).", "r²SCAN+rVV10 relaxation in our DFT code, with the learned potential PET-MAD choosing the steps, 2 runs (161 to 163 atoms): 73 to 81 s each on 16 vCPUs (Intel Xeon).", "r²SCAN+rVV10 single point in our DFT code, with a search for lower electronic states, 7 runs (161 to 163 atoms): 130 to 234 s each on 16 vCPUs (AMD EPYC).", "r²SCAN+rVV10 search for saddles and their ends in our DFT code, with the learned potential PET-MAD choosing the steps (163 atoms): 6,538 s on 16 vCPUs (AMD EPYC).", "r²SCAN+rVV10 relaxation of a molecule in our DFT code, with the learned potential PET-MAD choosing the steps (2 atoms): 27 s on 8 vCPUs (AMD EPYC).", "r²SCAN+rVV10 single point of a molecule in our DFT code, with a search for lower electronic states (2 atoms): 17 s on 8 vCPUs (AMD EPYC).", "rev-vdW-DF2 single point of a molecule in our DFT code, with a search for lower electronic states (2 atoms): 13 s on 8 vCPUs (AMD EPYC).", "RPBE single point of a molecule in our DFT code, with a search for lower electronic states (2 atoms): 9 s on 8 vCPUs (AMD EPYC).", "HSE06-D3(BJ) single point of a molecule in our DFT code, with a search for lower electronic states (2 atoms): 12 s on 8 vCPUs (AMD EPYC).", "ωB97M-V single point of a molecule in our DFT code, with a search for lower electronic states (2 atoms): 49 s on 8 vCPUs (AMD EPYC).", "rev-vdW-DF2 single point in our DFT code, with a search for lower electronic states (163 atoms): 96 s on 16 vCPUs (AMD EPYC).", "RPBE single point in our DFT code, with a search for lower electronic states (163 atoms): 63 s on 16 vCPUs (AMD EPYC).", "HSE06-D3(BJ) single point in our DFT code, with a search for lower electronic states (163 atoms): 20 s on one H200.", "ωB97M-V single point in our DFT code, with a search for lower electronic states (163 atoms): 59 s on one H200.", "rev-vdW-DF2 single points on 3 structures in our DFT code, with a search for lower electronic states (163 atoms): 240 s on 16 vCPUs (AMD EPYC).", "RPBE single points on 3 structures in our DFT code, with a search for lower electronic states (163 atoms): 248 s on 16 vCPUs (AMD EPYC).", "HSE06-D3(BJ) single points on 3 structures in our DFT code, with a search for lower electronic states (163 atoms): 150 s on one H200.", "ωB97M-V single points on 3 structures in our DFT code, with a search for lower electronic states (163 atoms): 189 s on one H200.", "r²SCAN+rVV10 force constants by finite differences in our DFT code, 4 runs (161 to 163 atoms): 730 to 860 s each on 16 vCPUs (AMD EPYC).", "r²SCAN+rVV10 force constants by finite differences in our DFT code (2 atoms): 38 s on 8 vCPUs (AMD EPYC).", "single points of a molecule or a capped cluster in HSE06-D3(BJ), ωB97M-V, r²SCAN+rVV10, in a triple-zeta basis, in our DFT code, 5 runs (2 to 20 atoms): 4 to 20 s each on 8 vCPUs (AMD EPYC, Intel Xeon).", "CCSD(T) of a molecule or a capped cluster in a triple-zeta basis, with MP2 in a quadruple-zeta one, in our DFT code, 4 runs (18 to 20 atoms): 51 to 80 s each on 16 vCPUs (AMD EPYC).", "CCSD(T) of a molecule or a capped cluster in a triple-zeta basis, with MP2 in a quadruple-zeta one, in our DFT code (2 atoms): 4 s on 8 vCPUs (AMD EPYC)."]}